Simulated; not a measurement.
{"title": "In dissolved in MoP", "series": ["Guests in MoP, between the sites", "Guests in MoP, on the Mo site", "Guests in MoP, on the P site", "In in conducting borides, oxides and phosphides, between the sites", "In in conducting borides, oxides and phosphides, on a metal's site", "In in conducting borides, oxides and phosphides, on a non-metal's site"], "method": "Plane-wave PAW DFT in our DFT code, in a neutral periodic cell of the ideal crystal, of fixed size, at 0 K, with no zero-point energy or spin–orbit coupling. The learned potential PET-OMat-S 1.0 proposed starting structures, and gives none of the values. r²SCAN relaxed them with quicker settings: a 2×2×2 k-mesh, a smearing of 0.2 eV, coarser grids, larger cores for a host's late metals, and plane waves that fade out around 390 eV. r²SCAN's energies are single points at those structures, on a 5×5×5 mesh (interpolated from a coarser one) with that cutoff at 450 eV and a search for lower electronic and magnetic states, and are extrapolated from a smearing of 0.1 eV to none. PBEsol, RPBE and optB86b-vdW gave single points on the coarse mesh, with spin only where r²SCAN has moments and with those structures stretched to each one's own lattice, and take r²SCAN's correction for the mesh.", "definitions": "A solution energy is that of putting one guest atom in the crystal, and is positive where that costs energy. The guest comes from body-centred tetragonal In. A removed host atom goes to a reservoir at either of two limits. Each is where the host meets that pure element (body-centred cubic Mo; black P) or, if that comes first, where the other element's vacancies cost nothing. Each method has its own limits, which are named as in r²SCAN. These are outer bounds, which ignore antisites, the host's other compounds and any that the guest would form. A relaxation volume is by how much the defect would swell the crystal at a fixed shape (which the bulk modulus also assumes), from the cell's pressure. The strain energy is roughly what that swelling would take off the solution energy, and hasn't been taken off. A route's highest saddle includes the making of any vacancy, and so is its activation energy in equilibrium, along its easiest direction. Routes and sites that aren't listed aren't compared, and may be lower.", "known_errors": "These solution energies haven't been checked against measurements. Interstitials' barriers in compounds haven't been checked against measurements. In compounds, activation energies were on average 51% off the measured ones, and 9 of 10 were too high. That misses our mark for the values. In tests, a final mesh 1.6 times as dense moved 9 solution energies by 0.03 eV on average (0.9% of their size, and 0.06 eV at most). Cells of twice the size moved 15 solution energies by 0.05 eV on average (1.4% of their size, and 0.19 eV at most). VASP in our DFT code's place moved 9 solution energies by 0.01 eV on average (0.3% of their size, and 0.03 eV at most).", "doubts": ["Some of these results are doubtful; see the notes after them."], "host": {"name": "MoP", "structure": "WC type", "space_group": "P-6m2 (187)", "r²SCAN lattice constants, Å": [3.236, 3.236, 3.181], "r²SCAN bulk modulus, GPa": 233, "supercell": "128 sites, at least 12.73 Å from their images", "formation energy, eV per atom": {"r²SCAN": -0.71, "PBEsol": -0.76, "RPBE": -0.63, "optB86b-vdW": -0.69}, "r²SCAN mean Bader charges, e": {"Mo": 0.81, "P": -0.81}, "r²SCAN chemical potentials, in eV from the pure elements'": {"Mo-rich": {"Mo": 0.0, "P": -1.41}, "P-rich": {"Mo": -1.41, "P": 0.0}}}, "sites": {"on the Mo site": {"solution energy, eV": {"against pure Mo": {"r²SCAN": 4.11, "PBEsol": 4.28, "RPBE": 4.16, "optB86b-vdW": 4.17}, "Mo-rich": {"r²SCAN": 4.11, "PBEsol": 4.28, "RPBE": 4.16, "optB86b-vdW": 4.17}, "P-rich": {"r²SCAN": 2.7, "PBEsol": 2.75, "RPBE": 2.91, "optB86b-vdW": 2.8}}, "agreement": "r²SCAN, PBEsol, RPBE and optB86b-vdW put its value against pure Mo from 4.11 to 4.28 eV, a spread of 4% of r²SCAN's value.", "in r²SCAN": {"guest's nearest atoms' distances, Å": {"P": [2.6, 2.6, 2.6, 2.6, 2.61, 2.61], "Mo": [3.19, 3.19, 3.25, 3.25, 3.25, 3.26, 3.26, 3.26]}, "guest's Bader charge, e": 0.98, "guest's Bader volume, Å³": 14.1, "guest's moment, μB": 0.0, "relaxation volume, Å³": 10.2, "those distances in the perfect crystal, Å": {"P": [2.45, 2.45, 2.45, 2.45, 2.45, 2.45], "Mo": [3.18, 3.18]}, "guest's distance from the site, Å": 0.01, "largest move of a host atom, Å": 0.15, "strain energy of the fixed cell, eV": 0.04, "atoms around the guest (x y z from it, Å)": "P -1.70 -0.98 1.71; P -1.70 -0.98 -1.71; P 0.01 1.97 1.70; P 0.01 1.97 -1.71; P 1.71 -0.98 -1.70; P 1.71 -0.98 1.70; Mo 0.01 0.00 3.19; Mo 0.01 0.00 -3.19; Mo -3.25 0.00 0.00; Mo -1.62 2.82 0.00; Mo -1.62 -2.82 0.00; Mo 1.63 2.82 0.00; Mo 1.64 -2.82 0.00; Mo 3.26 0.00 0.00"}}, "on the P site": {"solution energy, eV": {"against pure P": {"r²SCAN": 3.57, "PBEsol": 3.61, "RPBE": 3.54, "optB86b-vdW": 3.5}, "Mo-rich": {"r²SCAN": 2.16, "PBEsol": 2.09, "RPBE": 2.28, "optB86b-vdW": 2.13}, "P-rich": {"r²SCAN": 3.57, "PBEsol": 3.61, "RPBE": 3.54, "optB86b-vdW": 3.5}}, "agreement": "r²SCAN, PBEsol, RPBE and optB86b-vdW put its value against pure P from 3.50 to 3.61 eV, a spread of 3% of r²SCAN's value.", "in r²SCAN": {"guest's nearest atoms' distances, Å": {"Mo": [2.61, 2.61, 2.61, 2.61, 2.61, 2.61], "P": [3.12, 3.12, 3.24, 3.24, 3.24, 3.24, 3.24, 3.24]}, "guest's Bader charge, e": 0.08, "guest's Bader volume, Å³": 16.1, "guest's moment, μB": 0.0, "relaxation volume, Å³": 9.5, "those distances in the perfect crystal, Å": {"Mo": [2.45, 2.45, 2.45, 2.45, 2.45, 2.45], "P": [3.18, 3.18]}, "guest's distance from the site, Å": 0.0, "largest move of a host atom, Å": 0.16, "strain energy of the fixed cell, eV": 0.04, "atoms around the guest (x y z from it, Å)": "Mo 0.00 -2.01 1.67; Mo 1.74 1.01 -1.67; Mo 0.00 -2.01 -1.67; Mo 1.74 1.01 1.67; Mo -1.74 1.01 1.67; Mo -1.74 1.01 -1.67; P 0.00 0.00 3.12; P 0.00 0.00 -3.12; P 1.61 -2.81 0.00; P 3.24 0.01 0.00; P -1.61 -2.81 0.00; P 1.62 2.80 0.00; P -3.24 0.01 0.00; P -1.63 2.80 0.00"}}, "added, as an interstitial": {"solution energy, eV": {"r²SCAN": 7.84, "PBEsol": 7.71, "RPBE": 7.59, "optB86b-vdW": 7.64}, "agreement": "r²SCAN, PBEsol, RPBE and optB86b-vdW put it from 7.59 to 7.84 eV, a spread of 3% of r²SCAN's value.", "in r²SCAN": {"form": "The guest is on a site of P, 0.05 Å from its centre. An atom of P (2.5 Å from the guest) lies off the sites, 2.2 Å from an atom of Mo.", "guest's nearest atoms' distances, Å": {"P": [2.53, 3.1, 3.18, 3.21, 3.21], "Mo": [2.59, 2.6, 2.63, 2.63, 2.73, 2.73]}, "guest's Bader charge, e": 0.17, "guest's Bader volume, Å³": 15.7, "guest's moment, μB": 0.0, "relaxation volume, Å³": 26.7, "atoms around the guest (x y z from it, Å)": "P 1.66 -0.96 1.64; Mo -1.72 0.99 -1.66; Mo -1.71 0.99 1.69; Mo 1.79 0.99 -1.65; Mo 0.04 -2.05 -1.65; Mo 1.75 1.25 1.68; Mo -0.21 -2.14 1.68; P 0.04 -0.02 -3.10; P -0.04 0.02 3.18; P -1.59 2.79 0.01; P -3.21 -0.01 0.01; P 1.66 2.87 -0.06; P -1.65 -2.88 -0.06; P 1.66 -2.89 0.00; P 3.33 0.00 0.00", "strain energy of the fixed cell, eV": 0.28}}}, "compared": {"Mo-rich": {"lowest of these sites": {"r²SCAN": "P site", "PBEsol": "P site", "RPBE": "P site", "optB86b-vdW": "P site"}, "each route's highest saddle over the guest on its lowest site, eV": {"as an interstitial": {"r²SCAN": 7.83, "PBEsol": 7.89, "RPBE": 7.57, "optB86b-vdW": 7.73}, "by Mo vacancies": {"r²SCAN": 7.79, "PBEsol": 8.34, "RPBE": 7.35, "optB86b-vdW": 7.85}, "by P vacancies": {"r²SCAN": 3.65, "PBEsol": 3.57, "RPBE": 3.32, "optB86b-vdW": 3.6}}, "lowest of these routes": {"r²SCAN": "by P vacancies", "PBEsol": "by P vacancies", "RPBE": "by P vacancies", "optB86b-vdW": "by P vacancies"}}, "P-rich": {"lowest of these sites": {"r²SCAN": "Mo site", "PBEsol": "Mo site", "RPBE": "Mo site", "optB86b-vdW": "Mo site"}, "each route's highest saddle over the guest on its lowest site, eV": {"as an interstitial": {"r²SCAN": 7.28, "PBEsol": 7.22, "RPBE": 6.95, "optB86b-vdW": 7.06}, "by Mo vacancies": {"r²SCAN": 4.42, "PBEsol": 4.62, "RPBE": 4.22, "optB86b-vdW": 4.43}, "by P vacancies": {"r²SCAN": 5.93, "PBEsol": 5.96, "RPBE": 5.2, "optB86b-vdW": 5.68}}, "lowest of these routes": {"r²SCAN": "by Mo vacancies", "PBEsol": "by Mo vacancies", "RPBE": "by Mo vacancies", "optB86b-vdW": "by Mo vacancies"}}}, "notes_on_the_results": {"doubts": ["The route by Mo vacancies has doubts, which its own record lists."]}, "run_times": ["r²SCAN relaxation of the perfect supercell, in our DFT code (128 atoms): 72 s on 16 vCPUs (AMD EPYC).", "r²SCAN single points at the full cutoff, on the fine mesh with a search for lower electronic states, and on the coarse mesh, in our DFT code (128 atoms): 1,116 s on 16 vCPUs (Intel Xeon).", "single points in PBEsol, RPBE, optB86b-vdW, in our DFT code (128 atoms): 131 s on 8 vCPUs (AMD EPYC).", "relaxations of a reference crystal or molecule in each functional, in our DFT code, 8 runs (1 to 8 atoms): 5 to 62 s each on 8 vCPUs (AMD EPYC).", "a search for single sites' forms with the learned potential PET-OMat-S 1.0, which only proposes structures, 2 runs (128 atoms): 58 to 63 s each on 4 vCPUs (AMD EPYC).", "r²SCAN relaxations of one site, in our DFT code, 2 runs (128 atoms): 114 to 120 s each on 8 vCPUs (AMD EPYC 9755).", "r²SCAN single points at the full cutoff, on the fine mesh with a search for lower electronic states, and on the coarse mesh, in our DFT code, 6 runs (128 to 129 atoms): 33 to 39 s each on one H100.", "single points in PBEsol, RPBE, optB86b-vdW, in our DFT code, 3 runs (128 to 129 atoms): 11 to 24 s each on one H100.", "a search for forms and paths with the learned potential PET-OMat-S 1.0, which only proposes structures (129 atoms): 728 s on 8 vCPUs (Intel Xeon).", "a stretch of the search for the lowest path, which is many r²SCAN relaxations and elastic bands, in our DFT code (129 atoms): 157 s on one H100."]}